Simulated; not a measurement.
{"material": "amorphous SiO₂/largely crystalline HfO₂ with an oxide layer of 75% B and 25% Tm", "family": "dipole layers between amorphous silica and largely crystalline hafnia", "design": {"dopant": "Tm", "codopant": "B", "share": 75}, "added_cations_1e14_per_cm2": {"B": 5.44, "Tm": 1.81}, "method": "Learned potentials made this structure. NEP89 quenched the two films, and PET-MAD relaxed them, and then, with every mass set to 25 u, melted the middle of the stack at 5000 K, held it at 3200 K for 4.5 ps, cooled it to 1400 K in 9 ps and then to 100 K, and relaxed it. r²SCAN in our DFT code at 500 eV (PAW, Γ point, dipole correction) then relaxed it for up to 12 steps, towards 0.12 eV/Å. Atoms tagged 0 stayed where the potentials put them, and those tagged 2 moved as one body. The undoped stacks' and crystalline oxides' values were calculated beforehand in our DFT code, with the same PAW files. A threshold shift is the vacuum step of a blank, which is the same stack with a layer of HfO₂, less this stack's. The learned potential is poor for open 4f shells, so it melted Lu in place of Tm, and only the DFT relaxation tells the two apart. There Tm is trivalent, with its 4f electrons held in the core, so their levels are left out of the gap.", "check_against_measurements": "This method missed its check: for six elements, differences between mean shifts were 0.32 V off, where 0.25 was allowed and predicting no change gives 0.44. That supports a large change's direction, and not its size. The other quantities are unchecked. No measured shift was compared for B. No measured shift was compared for Tm.", "limits": "There is no silicon channel, gate metal or fixed charge, and the layer was put at the interface by hand. The potentials have no explicit long-range electrostatics. PET-MAD's energies favour large dipoles more than r²SCAN's do, so it probably exaggerates differences between layers. The slab's free faces can set its gap. The melt's height is fixed by an assumed volume for each oxide, which the added thickness mostly repeats.", "note": "This is one small glass. Its step scatters from glass to glass by 0.6 to 1.2 V, depending on the layer, so only the mean of many is a prediction. A state's shares are as our DFT code divides it among the atoms, and another division would give other shares.", "caution": "Some of these results are doubtful; see the notes after them.", "zero_of_the_shifts": "The blank only adds HfO₂ to HfO₂, which should shift nothing, yet its vacuum step lies 0.26 ± 0.05 V from that of the stack with no layer, for an unknown cause. So the zero of these shifts is unsure by about that much, and those from the blank were mostly more negative than the measured ones. This layer's mean shift is negative from the blank and positive from the stack with no layer, so the calculation doesn't show which way it moves a threshold.", "threshold_shift_of_all_cells_V": {"mean": -0.228, "standard_error": 0.086, "cells": 127, "mean_from_the_stack_with_no_layer": 0.036}, "r2SCAN": {"vacuum_step_hafnia_less_silica_eV": -1.528, "slab_gap_eV": 4.085, "highest_filled_state_shares": {"O": 0.95, "Si": 0.02, "Hf": 0.01, "B": 0.0, "Tm": 0.01}, "lowest_empty_state_shares": {"O": 0.42, "Si": 0.0, "Hf": 0.58, "B": 0.0, "Tm": 0.0}, "threshold_shift_V": -0.294, "largest_force_left_eV_per_angstrom": 0.1, "dopants": {"B": {"effective_coordination_number": 2.91, "oxygen_bond_angstrom": 1.373, "share_of_its_oxygens_on_Si": 0.12, "share_of_its_oxygens_on_Hf": 0.76}, "Tm": {"effective_coordination_number": 5.3, "oxygen_bond_angstrom": 2.209, "share_of_its_oxygens_on_Si": 0.36, "share_of_its_oxygens_on_Hf": 0.73}}, "Si_O_Si_bridges": 43, "oxygens_on_one_Si": 10, "O_O_bonds": 0}, "structure_from_the_learned_potentials": {"cell_angstrom": [10.5, 10.5, 29.0], "elements": "O O Si O O O O O O Si Si Si Si O O Si O Si O O O Si Si O O Si O O Si O O O O Si O Si Si O O Si O O O O O O O O Si O O O Si O O O O Si Si Si Si O Si Si O O O O O Si O O Hf O O Hf O Hf Hf O O O Hf Hf O O Hf O Hf O Hf O O O Hf O Hf O O O O O Hf O O O O O O O O O O O O O O O O Hf O O Hf Hf O O O Hf O O Hf Hf O O O Hf O O Hf Hf O Hf Hf Hf O O O B O O O B B Tm O O O O O B Tm B O B", "tags": "11001001010010001110111011101010100111100110100101100101011000010011101021212121212121112222221211111221222211121111211111121122221122221221212211111111111111111111", "positions_angstrom": [[8.906, 3.052, 12.687], [4.378, 8.262, 10.026], [0.344, 5.976, 6.343], [9.718, 9.804, 5.531], [3.969, 2.411, 12.034], [4.152, 6.838, 8.03], [7.251, 0.693, 5.416], [0.844, 4.143, 12.8], [0.529, 8.757, 7.65], [7.228, 0.99, 10.964], [0.458, 9.596, 9.022], [3.5, 6.407, 6.603], [6.142, 0.32, 13.826], [6.832, 5.11, 6.893], [0.654, 3.058, 8.074], [5.507, 4.121, 6.761], [6.788, 10.351, 9.896], [9.254, 9.302, 11.321], [1.974, 5.984, 14.581], [6.113, 8.684, 8.035], [2.452, 2.033, 9.881], [6.268, 3.83, 9.602], [2.076, 4.549, 13.775], [4.323, 5.068, 6.146], [0.116, 9.252, 12.242], [1.593, 9.584, 11.699], [6.711, 1.372, 14.915], [5.189, 3.599, 8.269], [0.902, 2.128, 9.366], [5.562, 2.706, 5.889], [8.446, 7.95, 11.628], [8.28, 10.356, 7.619], [7.012, 2.426, 10.172], [6.818, 10.139, 8.302], [4.544, 0.043, 5.499], [3.137, 1.331, 11.192], [4.631, 3.854, 12.271], [6.422, 1.042, 12.381], [9.588, 9.185, 9.745], [5.759, 1.071, 6.053], [3.595, 9.379, 7.65], [5.46, 8.51, 12.34], [5.389, 4.315, 10.912], [9.48, 6.137, 7.272], [1.872, 0.666, 11.979], [8.721, 3.647, 7.623], [3.735, 7.748, 5.641], [1.627, 9.273, 10.09], [0.486, 8.895, 6.016], [0.025, 2.862, 10.572], [9.918, 5.546, 16.484], [1.92, 6.02, 6.82], [4.563, 8.34, 8.454], [9.363, 5.279, 11.442], [1.916, 9.595, 5.571], [7.422, 4.986, 9.249], [0.292, 7.362, 5.446], [4.274, 9.032, 11.416], [8.718, 6.498, 12.376], [8.717, 0.44, 6.147], [3.476, 9.358, 6.021], [0.119, 4.393, 5.864], [10.071, 3.192, 6.858], [10.056, 3.834, 11.837], [9.642, 1.796, 6.146], [0.574, 0.648, 8.646], [2.861, 8.721, 12.224], [4.176, 0.109, 10.948], [7.228, 6.209, 12.978], [8.234, 5.179, 7.76], [8.634, 0.31, 11.503], [5.866, 0.78, 7.649], [6.686, 5.943, 22.058], [0.324, 1.293, 17.035], [4.938, 7.056, 21.767], [7.885, 2.89, 14.341], [6.685, 4.57, 23.53], [4.702, 0.782, 18.686], [1.439, 3.279, 23.158], [8.474, 0.974, 17.425], [3.188, 4.57, 23.529], [6.573, 5.858, 19.902], [8.438, 8.529, 23.154], [2.267, 8.886, 19.732], [1.44, 9.784, 21.571], [7.793, 5.762, 17.477], [8.261, 1.774, 19.316], [10.117, 1.096, 19.926], [3.186, 5.943, 22.055], [3.187, 9.82, 23.53], [10.188, 0.696, 22.054], [10.187, 4.572, 23.53], [3.188, 2.129, 23.584], [6.688, 7.379, 23.583], [1.617, 5.296, 19.086], [1.439, 4.534, 21.574], [6.142, 7.538, 13.953], [6.481, 0.799, 19.718], [2.801, 5.24, 17.251], [1.895, 8.01, 16.364], [4.866, 3.793, 15.863], [8.436, 4.534, 21.575], [8.438, 3.279, 23.157], [6.966, 3.382, 19.668], [10.188, 2.131, 23.582], [3.187, 7.379, 23.58], [4.938, 1.808, 21.767], [10.188, 7.382, 23.582], [4.781, 7.529, 17.311], [10.217, 5.674, 19.895], [7.972, 4.445, 15.511], [8.436, 9.784, 21.57], [4.592, 2.85, 18.437], [7.834, 8.152, 17.921], [4.55, 0.123, 13.99], [3.394, 5.429, 19.951], [8.437, 7.059, 21.766], [3.025, 0.732, 19.93], [7.313, 7.414, 15.768], [3.408, 6.789, 15.994], [1.731, 3.326, 18.472], [4.078, 9.176, 18.876], [1.328, 1.445, 18.893], [6.687, 0.693, 22.057], [2.958, 1.186, 17.322], [2.459, 10.068, 14.823], [10.187, 9.822, 23.523], [1.439, 8.529, 23.154], [4.937, 9.781, 21.573], [1.439, 1.811, 21.767], [8.395, 4.953, 19.4], [3.133, 3.22, 16.744], [4.938, 4.532, 21.572], [6.688, 2.129, 23.583], [6.688, 9.82, 23.529], [4.938, 8.527, 23.156], [2.296, 3.432, 14.949], [8.437, 1.81, 21.766], [3.187, 0.694, 22.058], [1.252, 9.941, 16.354], [1.437, 7.059, 21.765], [5.197, 4.425, 19.581], [10.187, 5.944, 22.058], [4.938, 3.278, 23.156], [5.013, 5.898, 14.788], [1.235, 9.863, 18.448], [6.958, 9.459, 14.255], [8.638, 5.188, 16.412], [1.729, 7.265, 18.962], [9.984, 9.225, 15.848], [5.68, 3.862, 13.602], [5.193, 4.523, 14.786], [9.52, 1.501, 16.622], [0.161, 7.086, 15.292], [5.576, 9.885, 17.308], [3.399, 4.76, 12.8], [9.733, 6.746, 13.567], [9.194, 3.373, 18.564], [9.293, 2.009, 15.412], [7.574, 7.148, 17.105], [7.786, 9.6, 16.338], [3.721, 9.662, 14.526], [4.21, 8.383, 14.78], [4.871, 8.777, 17.781]]}, "structure_after_r2SCAN": {"cell_angstrom": [10.5, 10.5, 29.0], "elements": "O O Si O O O O O O Si Si Si Si O O Si O Si O O O Si Si O O Si O O Si O O O O Si O Si Si O O Si O O O O O O O O Si O O O Si O O O O Si Si Si Si O Si Si O O O O O Si O O Hf O O Hf O Hf Hf O O O Hf Hf O O Hf O Hf O Hf O O O Hf O Hf O O O O O Hf O O O O O O O O O O O O O O O O Hf O O Hf Hf O O O Hf O O Hf Hf O O O Hf O O Hf Hf O Hf Hf Hf O O O B O O O B B Tm O O O O O B Tm B O B", "tags": "11001001010010001110111011101010100111100110100101100101011000010011101021212121212121112222221211111221222211121111211111121122221122221221212211111111111111111111", "positions_angstrom": [[8.876, 3.146, 12.583], [4.338, 8.274, 10.014], [0.344, 5.976, 6.343], [9.718, 9.804, 5.531], [3.938, 2.468, 12.005], [4.152, 6.838, 8.03], [7.251, 0.693, 5.416], [0.825, 4.246, 12.703], [0.529, 8.757, 7.65], [7.266, 1.05, 10.914], [0.458, 9.596, 9.022], [3.5, 6.407, 6.603], [6.168, 0.405, 13.75], [6.832, 5.11, 6.893], [0.654, 3.058, 8.074], [5.507, 4.121, 6.761], [6.796, 10.382, 9.892], [9.249, 9.342, 11.306], [1.963, 6.123, 14.428], [6.113, 8.684, 8.035], [2.466, 2.063, 9.833], [6.281, 3.852, 9.567], [2.07, 4.68, 13.641], [4.323, 5.068, 6.146], [0.112, 9.282, 12.232], [1.588, 9.617, 11.678], [6.747, 1.409, 14.884], [5.189, 3.599, 8.269], [0.908, 2.131, 9.35], [5.562, 2.706, 5.889], [8.403, 8.01, 11.586], [8.28, 10.356, 7.619], [7.057, 2.467, 10.11], [6.818, 10.139, 8.302], [4.544, 0.043, 5.499], [3.132, 1.379, 11.153], [4.605, 3.916, 12.196], [6.473, 1.178, 12.338], [9.586, 9.199, 9.737], [5.759, 1.071, 6.053], [3.595, 9.379, 7.65], [5.487, 8.594, 12.257], [5.393, 4.338, 10.855], [9.48, 6.137, 7.272], [1.857, 0.706, 11.919], [8.721, 3.647, 7.623], [3.735, 7.748, 5.641], [1.622, 9.263, 10.084], [0.486, 8.895, 6.016], [0.031, 2.874, 10.542], [9.886, 5.648, 16.275], [1.92, 6.02, 6.82], [4.563, 8.34, 8.454], [9.349, 5.331, 11.288], [1.916, 9.595, 5.571], [7.427, 5.017, 9.237], [0.292, 7.362, 5.446], [4.269, 9.092, 11.372], [8.682, 6.516, 12.245], [8.717, 0.44, 6.147], [3.476, 9.358, 6.021], [0.119, 4.393, 5.864], [10.071, 3.192, 6.858], [10.046, 3.901, 11.744], [9.642, 1.796, 6.146], [0.574, 0.648, 8.646], [2.874, 8.789, 12.208], [4.179, 0.164, 10.903], [7.199, 6.225, 12.854], [8.234, 5.179, 7.76], [8.662, 0.364, 11.468], [5.866, 0.78, 7.649], [6.75, 6.125, 21.864], [0.373, 1.462, 16.867], [5.001, 7.238, 21.572], [7.836, 2.977, 14.216], [6.749, 4.752, 23.336], [4.745, 0.928, 18.507], [1.503, 3.461, 22.964], [8.533, 1.128, 17.272], [3.252, 4.752, 23.334], [6.635, 6.034, 19.724], [8.502, 8.711, 22.959], [2.307, 9.018, 19.546], [1.504, 9.966, 21.377], [7.794, 5.884, 17.306], [8.314, 1.943, 19.147], [10.171, 1.239, 19.748], [3.25, 6.125, 21.861], [3.251, 10.002, 23.336], [10.251, 0.878, 21.86], [10.251, 4.754, 23.336], [3.251, 2.311, 23.39], [6.751, 7.561, 23.388], [1.672, 5.43, 18.939], [1.503, 4.716, 21.38], [6.166, 7.604, 13.842], [6.534, 0.976, 19.54], [2.814, 5.382, 17.099], [1.884, 8.152, 16.206], [4.921, 3.927, 15.799], [8.499, 4.716, 21.381], [8.502, 3.461, 22.963], [7.018, 3.562, 19.477], [10.251, 2.313, 23.388], [3.25, 7.561, 23.386], [5.001, 1.99, 21.573], [10.251, 7.564, 23.387], [4.794, 7.654, 17.149], [10.27, 5.844, 19.712], [7.912, 4.529, 15.371], [8.5, 9.966, 21.376], [4.637, 2.993, 18.305], [7.885, 8.278, 17.753], [4.576, 0.23, 13.878], [3.455, 5.602, 19.773], [8.501, 7.241, 21.572], [3.082, 0.884, 19.751], [7.362, 7.528, 15.606], [3.389, 6.932, 15.847], [1.794, 3.464, 18.342], [4.112, 9.313, 18.703], [1.374, 1.582, 18.73], [6.751, 0.875, 21.863], [3.018, 1.324, 17.158], [2.475, 10.183, 14.668], [10.25, 10.004, 23.329], [1.502, 8.711, 22.96], [5.001, 9.963, 21.378], [1.503, 1.993, 21.573], [8.452, 5.116, 19.218], [3.163, 3.361, 16.614], [5.002, 4.714, 21.378], [6.752, 2.311, 23.389], [6.752, 10.002, 23.334], [5.002, 8.709, 22.962], [2.345, 3.582, 14.816], [8.501, 1.992, 21.572], [3.251, 0.876, 21.864], [1.248, 10.089, 16.179], [1.501, 7.241, 21.571], [5.256, 4.607, 19.378], [10.25, 6.126, 21.864], [5.002, 3.46, 22.962], [4.998, 6.001, 14.652], [1.305, 10.011, 18.26], [6.986, 9.542, 14.12], [8.607, 5.285, 16.235], [1.789, 7.405, 18.77], [9.988, 9.383, 15.664], [5.649, 3.929, 13.528], [5.203, 4.632, 14.694], [9.563, 1.667, 16.467], [0.135, 7.231, 15.124], [5.628, 9.999, 17.147], [3.381, 4.87, 12.65], [9.716, 6.737, 13.422], [9.266, 3.528, 18.4], [9.313, 2.176, 15.259], [7.607, 7.273, 16.945], [7.804, 9.763, 16.189], [3.739, 9.769, 14.396], [4.228, 8.496, 14.657], [4.909, 8.9, 17.62]]}, "notes_on_the_results": {"known_limit": "Where our DFT code holds a lanthanide's 4f shell in the core, it uses pslibrary's PAW files with an added f projector. That projector was set by agreement with VASP, so a repeat in VASP isn't wholly independent. "}, "run_times": ["melt and quench of 2 cells with the learned potential PET-MAD, 64 runs (164 atoms): 2,099 to 4,952 s each on 4 vCPUs (AMD EPYC, Intel Xeon).", "r²SCAN relaxation in our DFT code, 128 runs (164 atoms): 104 to 811 s each on 16 vCPUs (AMD EPYC, Intel Xeon).", "HSE06 single point in our DFT code, 4 runs (164 atoms): 453 to 1,046 s each on 16 vCPUs (AMD EPYC, Intel Xeon)."]}